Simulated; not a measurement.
{"title": "CF₃I breaking its C–I bond, on bare amorphous InGaZnO₄", "sort": "an etchant's dissociation", "process": "chemical etching, by neutral molecules or atoms in a vacuum, with no ions, light or solvent", "equation": "the surface + CF₃I(g) → CF₃ (on 1 O) + I (on 2 Zn)", "notation": "A star marks an atom that is bound to the rest of the solid, a dot a dangling bond, and (g) one molecule or atom in the gas.", "surface": "bare amorphous InGaZnO₄.", "molecules": ["CF₃I, trifluoroiodomethane"], "series": [{"series": "A molecule breaks one of its bonds on a bare surface (the surface: bare amorphous InGaZnO₄)", "what_changes": "the etchant", "here": "CF₃I"}, {"series": "A molecule breaks one of its bonds on a bare surface (the etchant: CF₃I)", "what_changes": "the surface and its site", "here": "bare amorphous InGaZnO₄"}], "method": {"slab": "The slab was cut from a glass that the learned potential PET-MAD-S 1.6 quenched from the melt, and that r²SCAN+rVV10 relaxed to zero stress. Its lower part is held, and carries three split water molecules. That potential placed the water, and annealed the slab, and r²SCAN+rVV10 then chose among several forms. For this record DFT relaxed all but the 49 held atoms of the slab's 93 (Ga₁₂In₁₂Zn₁₂H₆O₅₁), in a periodic cell of 10.83 by 10.76 Å at 88° (1.16 nm²) that is 27.5 Å high. The cell's sides and the held atoms' places were set beforehand, with our DFT code, another plane-wave PAW code.", "dft": "Plane-wave PAW DFT in VASP 6.6.1, with a cutoff of 500 eV, the Γ point alone, Gaussian smearing of 0.01 eV and a dipole correction. Each gas is one molecule in a box, at the same cutoff. The PAW datasets are VASP's C_GW_new, F_GW_new, Ga_d, H_GW, I, In_d, O_GW_new and Zn_GW, whose projectors are applied in real space on slabs. Structures were converged on r²SCAN+rVV10's own forces, to 0.03 eV/Å unless a doubt says otherwise, by our optimiser, in which a learned potential only chooses the next point. Each energy is then a single point from a fresh start, with its total moment held at a whole number. Where a closed shell on a slab had orbitals that polarise easily, or a narrow gap, a start with opposed moments was tried too, and a triplet if that won, if the gap was narrow or, in r²SCAN+rVV10, if one atom had filled and empty levels close together. A molecule with a small gap was tried at other total moments. Other methods began from r²SCAN+rVV10's moments, and on a slab kept an open shell's total. The lowest state is given, and that search can miss a lower one. The values in HSE06-D3(BJ), rev-vdW-DF2 and RPBE are such single points on r²SCAN+rVV10's structures, and not those methods' own minima or saddles. RPBE has no dispersion term, so can put a state that dispersion binds, as it does a large adsorbed molecule, far too high. Short launches in RPBE start each run, seed its spins, and print the charges of r²SCAN+rVV10's orbitals, which they then hold still. Their energies and forces, of which VASP can warn, aren't used. HSE06's exact exchange is on VASP's coarser grid (PRECFOCK = Fast), which by an estimate puts about 1% of such cases off by 0.02 to 0.05 eV, or over 10% of a small value.", "search": "Paths were searched with the potential PET-MAD (PET-MAD-S 1.6, learned from r²SCAN without spin), with D3(BJ) added. From 16 choices of reacting atoms it relaxed 104 poses with the bonds half made, tried to climb from 18 of them to saddles, and drove the bonds from 10 other starts, and found 10 paths, repeats included. The choices were of these sorts: with I drawn to In and C to O; with I drawn to Ga and C to O; with I drawn to Zn and C to O. 3 of the lowest paths were then tried in DFT. The record gives one that runs downhill from the gas if there is one, and otherwise the lowest, preferring those without side reactions. Each saddle has a negative curvature in DFT, and was followed down on both sides. A lower path, or another reaction altogether, may exist. Any barrier between the gas and the path's start wasn't searched for in DFT. Beside those counts, a second search from 40 new starts, with another learned potential, offered DFT no further path. The lowest product was also sought by a second search, from new starts.", "zero_point_terms": "They are harmonic, from the vibrations of 12 atoms at and around the reacting bonds, with all the others held. DFT's are from central differences of 0.03 Å, which soften the turning of an X–H, so that a free H₂'s or HF's reads up to about 200i cm⁻¹. "}, "known_errors": ["This sort of step hasn't been checked against measurements. Where 17 saddles from the same search were set against experiments, mostly for small molecules on silicon and metals, r²SCAN+rVV10's energy from the gas was off by 0.38 eV on average (70% of their mean size), and too low in 16. These checks, and any counts of repeated searches, are from calculations in our DFT code, another code. The quickest 26 of 28 steps that were searched afresh in both codes had the same sort of outcome, though in one a search found only a part of the path. Their r²SCAN+rVV10 barriers and other energies differed by a mean 0.018 eV (under 2%), and by at most 0.05 eV but for two reaction energies (0.13 and 0.28 eV), whose searches probably found different products. The other 2 weren't compared.", "In a random 44 steps with a whole barrier, a harder search from another seed moved that by a mean 0.04 eV (3%), and lowered no highest saddle by over 0.05 eV, but in two it found only a barrier 0.3 or 0.5 eV (5 or 48%) higher. Of eight with a partial or stray path, it lowered one by 1.05 eV (75% of those barriers' mean). Of 11 with no barrier, it gave a saddle in one. ", "Energies are electronic ones, extrapolated to no smearing, with no zero-point, thermal or entropy terms and no spin–orbit coupling. They hold for this slab and coverage, and the slab's size wasn't varied for this case.", "The usual search tries only some starts, at nearby pairs of sites, so for a dissociation it can miss a much easier route, such as an attack from another side or by a farther atom."], "doubts": ["This is one patch of 1.2 nm² of one glass, whose sites differ from each other and from other patches'."], "reacting_bonds": {"mechanism_searched": "One C–I bond parts. The halves were drawn towards open atoms of the surface, but are free to end anywhere, or to part further.", "site_and_mechanism": "with I drawn to Zn and C to O", "bonds_to_break": ["I98–C94"], "pairs_that_the_search_drew_together": ["Zn62–I98", "O66–C94"]}, "outcome": "One saddle was found on the path. The lowest product found with no other bond of the gas parted is CF₃ (on 1 In and 1 O) + I (on 1 In and 1 Zn).", "values": [{"quantity": "barrier"}, {"quantity": "saddle's energy from the gas"}, {"quantity": "reverse barrier"}, {"quantity": "adsorption energy", "definition": "The energy of the adsorbed complex less that of the reactants apart. It's negative where the gas binds, before it reacts. Only places near the reacting sites were searched.", "eV": {"r²SCAN+rVV10": -1.06, "HSE06-D3(BJ)": -1.02, "rev-vdW-DF2": -0.92, "RPBE": -0.2}, "agreement": "The slab's 3 methods with dispersion agree on the sign, and span 0.14 eV, or 13% of r²SCAN+rVV10's value. RPBE, without dispersion, has the same sign as r²SCAN+rVV10.", "zero_point_term_to_add_eV": {"r²SCAN+rVV10": 0.01}}, {"quantity": "reaction energy", "definition": "The energy of the path's end less that of the reactants apart. It's negative where the step releases energy. The product is the minimum in which this path ends, and may not be the lowest.", "eV": {"r²SCAN+rVV10": -3.02, "HSE06-D3(BJ)": -3.16, "rev-vdW-DF2": -2.6, "RPBE": -1.94}, "agreement": "The slab's 3 methods with dispersion agree on the sign, and span 0.56 eV, or 19% of r²SCAN+rVV10's value. RPBE, without dispersion, has the same sign as r²SCAN+rVV10.", "zero_point_term_to_add_eV": {"r²SCAN+rVV10": 0.06}}, {"quantity": "reaction energy to the lowest product found", "definition": "The energy of the same bond's splitting, to the lowest product of a separate search over sites and conformers, which a learned potential proposed and DFT relaxed. No path to that product was calculated. This case's series take this value. Its route or site: with I drawn to In and C to O. In it In63 is bonded to O82, O68, O74, F96 and I98; O76 is bonded to C94 and Ga65; C94 is bonded to O76, F95, F97 and F96; I98 is bonded to Zn62 and In63. The lowest product also has In63–O74 formed, and In63–O72 and In63–O76 parted, which its energy includes.", "eV": {"r²SCAN+rVV10": -3.45, "HSE06-D3(BJ)": -3.48, "rev-vdW-DF2": -3.03, "RPBE": -2.28}, "agreement": "The slab's 3 methods with dispersion agree on the sign, and span 0.45 eV, or 13% of r²SCAN+rVV10's value. RPBE, without dispersion, has the same sign as r²SCAN+rVV10."}], "states": {"about": "All of these are r²SCAN+rVV10's, unless a key names another method. An atom's number is its place in the cell, and a bonded neighbour is any atom within about 1.3 times the sum of the covalent radii, which at a saddle can be a mere contact. Energies count from the surface before the step, with any arriving gas far away. An imaginary wavenumber is from DFT's curvature along a direction that the optimiser's model gave, so its size is roughly a lower limit. Stiff vibrations are the harmonic ones above 1300 cm⁻¹, of the atoms around the reacting bonds alone. A slab's gap and edges are those of the whole thin slab at its k-points, surface states and underside included, so they aren't the material's own. Where a molecule has no bound empty level, its LUMO is a state of its box. The dipole is the whole cell's, and is positive where its positive end is on top. Bader's charges are from VASP's smooth valence density, in basins that critic2 found, and in tests lay up to 0.23 e from those of our DFT code (about 6% of Si's, and 10% of H's). ", "in_order": [{"state": "the surface before the step", "is": "a minimum", "bonded_neighbours_Å": {"Zn62": "O74 1.87, O71 1.90, O80 1.94", "O66": "Ga81 1.82, Ga83 1.83"}, "bader_charges_e": {"Zn62": 1.25, "O66": -1.18}, "gap_eV": {"r²SCAN+rVV10": 1.92, "HSE06-D3(BJ)": 2.99}, "band_edges_from_the_vacuum_eV": {"r²SCAN+rVV10": {"highest_filled": -7.24, "lowest_empty": -5.32}, "HSE06-D3(BJ)": {"highest_filled": -8.03, "lowest_empty": -5.04}}, "dipole_e_Å": -1.21}, {"state": "the arriving gas", "is": "a molecule of CIF₃", "lengths_Å": {"I98–C94": 2.16}, "bonded_neighbours_Å": {"C94": "F96 1.33, F97 1.33, F95 1.33, I98 2.16", "I98": "C94 2.16"}, "bader_charges_e": {"C94": 1.85, "I98": 0.13}, "homo_lumo_gap_eV": {"r²SCAN+rVV10": 4.69, "HSE06-D3(BJ)": 5.58}}, {"state": "the adsorbed complex", "is": "a minimum off the path, the lowest that was found with the gas whole, which may lie at another site", "energy_eV": -1.06, "lengths_Å": {"I98–C94": 2.21, "I98–Zn62": 2.75, "I98–O66": 2.78}, "bonded_neighbours_Å": {"Zn62": "O74 1.89, O71 1.94, O80 2.01, I98 2.75", "O66": "Ga81 1.85, Ga83 1.86", "C94": "F97 1.32, F95 1.33, F96 1.35, I98 2.21", "I98": "C94 2.21, Zn62 2.75"}, "bader_charges_e": {"Zn62": 1.21, "O66": -1.2, "C94": 1.83, "I98": 0.23, "sum over the atoms from the gas": 0.08}, "gap_eV": {"r²SCAN+rVV10": 2.0, "HSE06-D3(BJ)": 3.07}, "dipole_e_Å": -0.89}, {"state": "the path's start", "is": "a minimum", "energy_eV": -0.86, "lengths_Å": {"I98–C94": 2.18, "Zn62–I98": 2.83, "O66–C94": 4.15}}, {"state": "the saddle", "is": "a saddle", "lengths_Å": {"I98–C94": 2.91, "Zn62–I98": 2.61, "O66–C94": 2.17}, "stiff_vibrations_per_cm": [1347], "bonded_neighbours_Å": {"Zn62": "O74 1.90, O71 1.97, O80 2.05, I98 2.61", "O66": "Ga81 1.86, Ga83 1.88", "C94": "F95 1.29, F96 1.30, F97 1.32", "I98": "Zn62 2.61"}, "bader_charges_e": {"Zn62": 1.19, "O66": -1.13, "C94": 2.23, "I98": -0.27, "sum over the atoms from the gas": 0.04}, "gap_eV": {"r²SCAN+rVV10": 1.24, "HSE06-D3(BJ)": 2.23}, "dipole_e_Å": -0.72}, {"state": "the path's end", "is": "a minimum", "energy_eV": -3.02, "lengths_Å": {"I98–C94": 4.88, "Zn62–I98": 2.59, "O66–C94": 1.35}, "bonded_neighbours_Å": {"Zn62": "O74 1.90, O71 2.01, O80 2.05, I98 2.59", "O66": "C94 1.35, Ga81 2.00, Ga83 2.02", "C94": "F97 1.33, F96 1.34, F95 1.35, O66 1.35", "I98": "Zn62 2.59, Zn73 2.72"}, "bader_charges_e": {"Zn62": 1.18, "O66": -1.25, "C94": 2.52, "I98": -0.43, "sum over the atoms from the gas": 0.11}, "gap_eV": {"r²SCAN+rVV10": 1.81, "HSE06-D3(BJ)": 2.82}, "dipole_e_Å": -1.15, "other_bonds_since_the_reactants": "Zn73–I98 formed"}]}, "structures": {"about": "Positions in Å of the reacting groups and the atoms that hold them, with the vacuum along +z. The minima and saddles are r²SCAN+rVV10's. The slab is periodic in its plane, so two bonded atoms may be printed a cell apart.", "the path's start": "Zn62 9.09 0.13 15.65; O66 7.16 -2.86 17.03; O71 7.22 -0.11 15.25; Zn73 11.36 -2.73 15.87; O74 9.40 1.98 15.34; O80 10.37 -1.18 14.90; Ga81 8.31 -3.94 16.12; Ga83 6.77 -1.86 15.55; C94 10.07 -0.95 19.29; F95 8.82 -1.18 19.68; F96 10.47 -1.98 18.54; F97 10.86 -0.88 20.36; I98 10.20 0.90 18.14", "the saddle": "Zn62 9.08 0.12 15.80; O66 7.15 -2.84 17.00; O71 7.21 -0.08 15.22; Zn73 11.30 -2.61 15.93; O74 9.41 1.94 15.39; O80 10.38 -1.15 14.85; Ga81 8.33 -3.96 16.10; Ga83 6.75 -1.81 15.49; C94 7.09 -2.38 19.12; F95 5.92 -1.88 18.84; F96 7.17 -3.67 19.24; F97 7.51 -1.84 20.25; I98 9.38 -0.83 18.22", "the path's end": "Zn62 9.13 0.13 15.87; O66 7.01 -2.97 16.98; O71 7.20 -0.04 15.31; Zn73 11.23 -2.37 16.29; O74 9.41 1.94 15.37; O80 10.36 -1.14 14.84; Ga81 8.39 -4.01 15.98; Ga83 6.68 -1.73 15.41; C94 6.02 -3.45 17.76; F95 4.89 -2.75 17.53; F96 5.77 -4.74 17.48; F97 6.32 -3.36 19.05; I98 10.06 -0.75 18.12"}, "run_times": ["search for the step's paths with the learned potential PET-MAD and D3(BJ) (98 atoms): 1,332 s on 16 vCPUs (Intel Xeon).", "starts for a second search with the learned potential PET-MAD and D3(BJ) (98 atoms): 257 s on 8 vCPUs (Intel Xeon).", "searches for saddles and their ends with a learned potential, and not DFT (98 atoms): 85 s on one shared H100.", "r²SCAN+rVV10 relaxation in VASP, with the learned potential PET-MAD choosing the steps, 8 runs (93 to 98 atoms): 894 to 21,711 s each on 32 vCPUs (AMD EPYC, Intel Xeon).", "r²SCAN+rVV10 single point in VASP, after a rough start in RPBE, 11 runs (93 to 98 atoms): 626 to 4,326 s each on 32 vCPUs (AMD EPYC, Intel Xeon).", "r²SCAN+rVV10 relaxation of a molecule in VASP, with the learned potential PET-MAD choosing the steps (5 atoms): 181 s on 8 vCPUs (AMD EPYC).", "r²SCAN+rVV10 single point of a molecule in VASP, after a rough start in RPBE (5 atoms): 87 s on 8 vCPUs (Intel Xeon).", "r²SCAN+rVV10 search for saddles and their ends in VASP, with the learned potential PET-MAD choosing the steps (98 atoms): 13,306 s on 32 vCPUs (AMD EPYC).", "search for the lowest product with the learned potential PET-MAD and D3(BJ) (98 atoms): 280 s on 16 vCPUs (Intel Xeon).", "first guesses at the step's saddles with the learned potential PET-MAD and D3(BJ) (98 atoms): 312 s on 16 vCPUs (AMD EPYC).", "relaxations with a learned potential, and not DFT (98 atoms): 56 s on one shared H100.", "checks of the proposed structures with the learned potential PET-MAD and D3(BJ) (98 atoms): 26 s on 8 vCPUs (AMD EPYC).", "rev-vdW-DF2 single point in VASP, after a rough start in RPBE, 5 runs (93 to 98 atoms): 715 to 2,477 s each on 16 vCPUs (AMD EPYC).", "RPBE single point in VASP, after a rough start in RPBE, 5 runs (93 to 98 atoms): 387 to 1,065 s each on 16 vCPUs (AMD EPYC, Intel Xeon).", "HSE06-D3(BJ) single point in VASP, after a rough start in RPBE, 5 runs (93 to 98 atoms): 839 to 7,617 s each on 32 vCPUs (AMD EPYC, Intel Xeon).", "rev-vdW-DF2 single point of a molecule in VASP, after a rough start in RPBE (5 atoms): 42 s on 8 vCPUs (AMD EPYC).", "RPBE single point of a molecule in VASP, after a rough start in RPBE (5 atoms): 22 s on 8 vCPUs (AMD EPYC).", "HSE06-D3(BJ) single point of a molecule in VASP, after a rough start in RPBE (5 atoms): 36 s on 8 vCPUs (AMD EPYC).", "r²SCAN+rVV10 force constants by finite differences in VASP, 4 runs (93 to 98 atoms): 7,409 to 19,697 s each on 32 vCPUs (AMD EPYC).", "r²SCAN+rVV10 force constants by finite differences in VASP (5 atoms): 777 s on 8 vCPUs (AMD EPYC)."]}